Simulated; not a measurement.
{"material": "amorphous Mg₀.₆Zn₀.₄O₀.₈₆N₀.₁ on GaN", "family": "amorphous insulators on GaN and silicon carbide", "design": {"channel": "GaN", "host": "Mg", "guest": "Zn", "share": 0.4, "nitrogen": 0.1}, "what": "one cell of amorphous Mg₀.₆Zn₀.₄O₀.₈₆N₀.₁", "formula": "Mg42Zn28N6O61", "method": "Quenched from the melt with the learned potential PET-MAD, which also gave the vibrations, and relaxed with its cell in r²SCAN (our DFT code). The gap with vibrations is from one snapshot, so its difference from the gap at rest is noisy. A gap is at Γ. It passes over one filled level for every 20 anions, and up to as many empty ones that are spread over fewer than ten atoms. The optical permittivity is from r²SCAN in VASP.", "check_against_measurements": {"summary": "Barriers for holes were compared with 18 photoemission values from three groups, mostly of simple oxides on GaN. A change of insulator within one group's values was 0.63 eV off, against 1.03 eV for predicting no change, but among the metal oxides alone it was hardly better than predicting no change. Barriers for electrons failed the same check (1.6 eV off, no better than no change), and oxynitrides, the interface's own dipole and the other properties are unchecked.", "properties": {"barrier for holes": {"bar": "missed, with an error in a change of 0.63 eV, where 0.5 was allowed and predicting no change gives 1.03", "least_change_taken_as_resolved": "0.65 eV"}}, "failed": {"barrier for electrons": "an error in a change of 1.63 eV, against a bar of 0.50 and 1.60 for predicting no change"}}, "known_limit": "Against 12 measured cases on GaN and SiC, ten of this method's conduction edges were within about 0.8 eV, as often high as low. MgO's was about 3 eV too low, and that of an oxide of Al and Ti 1.5 eV too high. So a change in the barrier for electrons between insulators was no better than predicting none.", "caveats": ["By our own rule, a cell is partly crystallised if its cations' strongest Bragg peak is over half a perfect crystal's. Glassy ones have 0.15 to 0.4 of it, and some lie between.", "The hybrid's gaps of these glasses can miss those of real films by about 2 eV either way. Silica's is 9.9 eV against a measured 8.9 (Afanas'ev and Stesmans, 2000), and MgO's barriers on GaN are 2.3 eV for holes and 0.1 for electrons, against a measured 1.2 and 2.8 (Supardan and colleagues, 2019)."], "quench_ps": 15.0, "partly_crystallised": false, "density_g_cm3": 3.829, "optical_permittivity_zz": 3.587, "gap_ev": {"r2scan": 1.863, "hse06": 2.785, "dielectric_dependent_pbe0": 3.746, "dielectric_dependent_pbe0_with_vibrations": 3.59}, "cations": {"Mg": {"anions_around": 4.381, "median_bond_angstrom": 2.022}, "Zn": {"anions_around": 3.571, "median_bond_angstrom": 1.965}}, "largest_force_left_ev_angstrom": 0.044, "structure_from_learned_potential": {"lattice_angstrom": [[11.945, 0.0, 0.0], [0.0, 11.945, 0.0], [0.0, 0.0, 11.945]], "sites_fractional": [["O", 0.8229, 0.6328, 0.2298], ["Mg", 0.8052, 0.2112, 0.7687], ["O", 0.0909, 0.2792, 0.1581], ["O", 0.7095, 0.2895, 0.6575], ["Mg", 0.8856, 0.7753, 0.5532], ["Mg", 0.7043, 0.1921, 0.5273], ["Zn", 0.9417, 0.3588, 0.1915], ["Mg", 0.6478, 0.6547, 0.2114], ["Mg", 0.008, 0.3324, 0.7305], ["O", 0.6699, 0.6743, 0.0498], ["O", 0.8464, 0.1076, 0.52], ["O", 0.9553, 0.4742, 0.0685], ["O", 0.8455, 0.1081, 0.9797], ["Mg", 0.2289, 0.516, 0.2844], ["O", 0.742, 0.4335, 0.9905], ["O", 0.0163, 0.7684, 0.1835], ["O", 0.6173, 0.1076, 0.2101], ["O", 0.0148, 0.9074, 0.9213], ["Mg", 0.4212, 0.6784, 0.3158], ["O", 0.9027, 0.3137, 0.8534], ["O", 0.1221, 0.9344, 0.3924], ["Mg", 0.482, 0.4685, 0.1893], ["Mg", 0.8813, 0.0313, 0.1173], ["O", 0.8695, 0.7733, 0.7246], ["Zn", 0.5068, 0.197, 0.1413], ["O", 0.3568, 0.9662, 0.8638], ["O", 0.2945, 0.588, 0.8192], ["O", 0.1796, 0.4032, 0.3966], ["O", 0.8809, 0.6484, 0.937], ["Mg", 0.3793, 0.796, 0.1086], ["O", 0.9549, 0.4599, 0.3196], ["Zn", 0.1056, 0.1048, 0.695], ["Zn", 0.803, 0.5756, 0.0633], ["Zn", 0.1213, 0.288, 0.3111], ["O", 0.527, 0.7229, 0.4363], ["Mg", 0.4614, 0.3585, 0.5986], ["Zn", 0.5921, 0.9766, 0.5978], ["O", 0.4419, 0.9377, 0.1439], ["Zn", 0.3409, 0.4595, 0.9222], ["Zn", 0.6571, 0.8204, 0.4185], ["Zn", 0.9165, 0.7917, 0.9819], ["Zn", 0.0463, 0.7858, 0.3589], ["Mg", 0.503, 0.8629, 0.8503], ["Zn", 0.1394, 0.8656, 0.5524], ["Zn", 0.3642, 0.0547, 0.2346], ["Mg", 0.7015, 0.0634, 0.9116], ["O", 0.4265, 0.7522, 0.9501], ["O", 0.4929, 0.5007, 0.9111], ["Mg", 0.8313, 0.5544, 0.3846], ["Mg", 0.7325, 0.8681, 0.7223], ["N", 0.2824, 0.8021, 0.5377], ["N", 0.3475, 0.1479, 0.1015], ["O", 0.5572, 0.1272, 0.5736], ["O", 0.2368, 0.0543, 0.6303], ["N", 0.7217, 0.888, 0.5467], ["Zn", 0.6963, 0.3896, 0.1463], ["O", 0.3428, 0.3997, 0.2327], ["Mg", 0.1961, 0.9461, 0.9061], ["O", 0.2166, 0.8156, 0.0363], ["Mg", 0.0245, 0.0417, 0.3093], ["O", 0.5408, 0.3442, 0.0909], ["Mg", 0.1711, 0.3573, 0.5585], ["O", 0.5076, 0.3239, 0.4361], ["Mg", 0.7753, 0.6684, 0.8138], ["Mg", 0.3145, 0.1977, 0.6771], ["Zn", 0.0211, 0.8283, 0.7642], ["Mg", 0.2737, 0.7349, 0.8936], ["O", 0.07, 0.169, 0.4069], ["O", 0.4375, 0.2767, 0.7426], ["Mg", 0.2432, 0.6406, 0.487], ["O", 0.859, 0.0427, 0.28], ["O", 0.7637, 0.2738, 0.3974], ["Zn", 0.1663, 0.5469, 0.7349], ["Mg", 0.446, 0.1671, 0.4567], ["Mg", 0.1776, 0.7192, 0.1814], ["O", 0.154, 0.5648, 0.1501], ["O", 0.7939, 0.5228, 0.7488], ["Mg", 0.5961, 0.3719, 0.9354], ["Mg", 0.5994, 0.9492, 0.1734], ["O", 0.6646, 0.2238, 0.8816], ["Zn", 0.3103, 0.3058, 0.11], ["O", 0.3546, 0.5564, 0.3955], ["Mg", 0.1567, 0.1431, 0.0868], ["O", 0.5903, 0.9626, 0.9747], ["Zn", 0.7524, 0.1724, 0.2706], ["Zn", 0.1886, 0.2575, 0.879], ["Mg", 0.049, 0.5096, 0.4531], ["Mg", 0.6486, 0.3894, 0.3892], ["Mg", 0.4247, 0.0217, 0.0025], ["N", 0.233, 0.3672, 0.9791], ["O", 0.6326, 0.487, 0.2572], ["O", 0.8192, 0.8794, 0.0807], ["O", 0.0008, 0.9061, 0.6126], ["Zn", 0.1128, 0.4431, 0.0505], ["O", 0.166, 0.2685, 0.7189], ["O", 0.9267, 0.6156, 0.5142], ["O", 0.176, 0.5252, 0.5802], ["O", 0.0247, 0.4953, 0.7764], ["O", 0.4813, 0.8845, 0.6811], ["O", 0.9613, 0.1294, 0.7388], ["Mg", 0.3134, 0.9172, 0.7013], ["Mg", 0.924, 0.2468, 0.4682], ["O", 0.0513, 0.0318, 0.146], ["Mg", 0.4433, 0.7841, 0.5615], ["Mg", 0.2042, 0.0806, 0.4604], ["Zn", 0.9229, 0.5365, 0.651], ["Mg", 0.8404, 0.7999, 0.2313], ["Zn", 0.9773, 0.0728, 0.8973], ["O", 0.4752, 0.6358, 0.1656], ["Zn", 0.4442, 0.5578, 0.7587], ["O", 0.1397, 0.1073, 0.9218], ["Zn", 0.0793, 0.888, 0.089], ["O", 0.6679, 0.8211, 0.2605], ["O", 0.1233, 0.6432, 0.3642], ["N", 0.3517, 0.0448, 0.3884], ["Zn", 0.5652, 0.5856, 0.5087], ["O", 0.893, 0.8272, 0.3908], ["O", 0.8107, 0.2739, 0.153], ["O", 0.7063, 0.5103, 0.4819], ["O", 0.1861, 0.8298, 0.7844], ["O", 0.3066, 0.7775, 0.2605], ["Mg", 0.8231, 0.9749, 0.4255], ["Mg", 0.8167, 0.2741, 0.9868], ["Mg", 0.8971, 0.4776, 0.8889], ["O", 0.32, 0.2765, 0.5327], ["Mg", 0.9909, 0.5859, 0.2027], ["Zn", 0.6881, 0.8234, 0.9916], ["O", 0.7498, 0.0309, 0.7545], ["Zn", 0.581, 0.2135, 0.7354], ["Zn", 0.3002, 0.8872, 0.3849], ["N", 0.5269, 0.5089, 0.6403], ["O", 0.9973, 0.3611, 0.5659], ["O", 0.6558, 0.7818, 0.8341], ["Mg", 0.5227, 0.635, 0.0012], ["Mg", 0.3543, 0.3866, 0.3983], ["Mg", 0.8817, 0.0194, 0.6474], ["Zn", 0.6878, 0.4548, 0.65]]}, "structure_after_r2scan": {"lattice_angstrom": [[11.798, 0.189, -0.208], [0.189, 11.939, -0.178], [-0.208, -0.178, 12.051]], "sites_fractional": [["O", 0.8241, 0.6317, 0.2331], ["Mg", 0.8151, 0.2311, 0.7626], ["O", 0.099, 0.2812, 0.1605], ["O", 0.7102, 0.297, 0.6511], ["Mg", 0.8859, 0.7765, 0.5432], ["Mg", 0.6997, 0.2032, 0.5175], ["Zn", 0.9431, 0.3578, 0.1927], ["Mg", 0.6478, 0.6563, 0.2104], ["Mg", 0.0149, 0.3562, 0.7258], ["O", 0.6693, 0.6785, 0.051], ["O", 0.8417, 0.1083, 0.5164], ["O", 0.954, 0.4716, 0.0743], ["O", 0.8465, 0.106, 0.9774], ["Mg", 0.2287, 0.5157, 0.2926], ["O", 0.7415, 0.4308, 0.9904], ["O", 0.0187, 0.7696, 0.1784], ["O", 0.614, 0.1117, 0.2208], ["O", 0.0118, 0.8995, 0.9206], ["Mg", 0.4182, 0.6782, 0.3118], ["O", 0.9217, 0.3184, 0.8547], ["O", 0.1203, 0.9353, 0.3959], ["Mg", 0.481, 0.4675, 0.1763], ["Mg", 0.8781, 0.0332, 0.1159], ["O", 0.8719, 0.7482, 0.7225], ["Zn", 0.501, 0.1984, 0.1437], ["O", 0.3513, 0.9671, 0.8635], ["O", 0.2956, 0.5865, 0.8233], ["O", 0.1896, 0.401, 0.3995], ["O", 0.8815, 0.6459, 0.946], ["Mg", 0.3826, 0.7952, 0.1081], ["O", 0.9571, 0.4564, 0.3233], ["Zn", 0.0956, 0.1174, 0.6915], ["Zn", 0.8037, 0.5731, 0.0675], ["Zn", 0.1206, 0.2875, 0.3161], ["O", 0.5242, 0.728, 0.4322], ["Mg", 0.4695, 0.3509, 0.604], ["Zn", 0.6069, 0.9831, 0.6126], ["O", 0.4469, 0.9351, 0.1446], ["Zn", 0.3389, 0.4531, 0.9183], ["Zn", 0.6576, 0.8169, 0.4212], ["Zn", 0.9174, 0.7901, 0.9903], ["Zn", 0.0542, 0.785, 0.3546], ["Mg", 0.504, 0.8684, 0.8471], ["Zn", 0.1336, 0.8687, 0.5552], ["Zn", 0.3643, 0.0528, 0.2373], ["Mg", 0.7022, 0.0641, 0.9019], ["O", 0.4324, 0.7585, 0.9474], ["O", 0.4914, 0.4976, 0.9112], ["Mg", 0.8258, 0.5503, 0.3862], ["Mg", 0.7335, 0.8493, 0.7174], ["N", 0.2809, 0.8056, 0.5387], ["N", 0.3426, 0.1454, 0.1065], ["O", 0.5628, 0.1302, 0.5745], ["O", 0.2297, 0.0576, 0.6319], ["N", 0.7305, 0.8856, 0.5464], ["Zn", 0.6973, 0.3847, 0.1407], ["O", 0.3501, 0.4015, 0.2352], ["Mg", 0.1916, 0.945, 0.9025], ["O", 0.2181, 0.8113, 0.0313], ["Mg", 0.0234, 0.0397, 0.3082], ["O", 0.5415, 0.337, 0.0828], ["Mg", 0.1795, 0.3564, 0.559], ["O", 0.5148, 0.316, 0.4398], ["Mg", 0.7693, 0.6627, 0.827], ["Mg", 0.3176, 0.198, 0.6852], ["Zn", 0.0186, 0.8202, 0.7634], ["Mg", 0.2789, 0.7373, 0.8886], ["O", 0.0693, 0.1689, 0.4035], ["O", 0.446, 0.2773, 0.7491], ["Mg", 0.2466, 0.6404, 0.4948], ["O", 0.8569, 0.041, 0.2777], ["O", 0.7676, 0.2818, 0.3946], ["Zn", 0.1654, 0.5564, 0.7346], ["Mg", 0.4456, 0.162, 0.4593], ["Mg", 0.1785, 0.7142, 0.1627], ["O", 0.1541, 0.5597, 0.1566], ["O", 0.7907, 0.5201, 0.7539], ["Mg", 0.5949, 0.3655, 0.9291], ["Mg", 0.6037, 0.9527, 0.1849], ["O", 0.6801, 0.227, 0.8705], ["Zn", 0.3008, 0.306, 0.1149], ["O", 0.365, 0.5586, 0.4017], ["Mg", 0.1564, 0.1394, 0.091], ["O", 0.5886, 0.9718, 0.9683], ["Zn", 0.7552, 0.1777, 0.2696], ["Zn", 0.1768, 0.2516, 0.8861], ["Mg", 0.0477, 0.5077, 0.4624], ["Mg", 0.6443, 0.3936, 0.3844], ["Mg", 0.424, 0.0189, 0.0051], ["N", 0.2326, 0.3667, 0.978], ["O", 0.6326, 0.4856, 0.2506], ["O", 0.8151, 0.8815, 0.0834], ["O", 0.9916, 0.8966, 0.6161], ["Zn", 0.1125, 0.4414, 0.0519], ["O", 0.166, 0.2697, 0.7246], ["O", 0.9216, 0.614, 0.5151], ["O", 0.181, 0.5253, 0.5834], ["O", 0.0233, 0.5136, 0.7777], ["O", 0.4841, 0.895, 0.6809], ["O", 0.9496, 0.1178, 0.7388], ["Mg", 0.3097, 0.9193, 0.7008], ["Mg", 0.9251, 0.245, 0.4686], ["O", 0.051, 0.0329, 0.1479], ["Mg", 0.4469, 0.8045, 0.5526], ["Mg", 0.2047, 0.0795, 0.464], ["Zn", 0.9117, 0.5764, 0.666], ["Mg", 0.8407, 0.7993, 0.2302], ["Zn", 0.9732, 0.0647, 0.8926], ["O", 0.4717, 0.6364, 0.16], ["Zn", 0.4438, 0.5541, 0.7594], ["O", 0.1335, 0.1038, 0.9269], ["Zn", 0.0827, 0.89, 0.0876], ["O", 0.6693, 0.8216, 0.2643], ["O", 0.121, 0.6366, 0.3718], ["N", 0.3523, 0.0385, 0.3899], ["Zn", 0.5365, 0.5823, 0.5016], ["O", 0.8992, 0.8281, 0.3862], ["O", 0.8162, 0.2678, 0.1495], ["O", 0.6936, 0.5188, 0.4781], ["O", 0.1851, 0.8281, 0.7802], ["O", 0.3, 0.7767, 0.2548], ["Mg", 0.8218, 0.9741, 0.4196], ["Mg", 0.8264, 0.2745, 0.9829], ["Mg", 0.903, 0.4811, 0.8931], ["O", 0.3267, 0.2699, 0.539], ["Mg", 0.9936, 0.5824, 0.2152], ["Zn", 0.6815, 0.8281, 0.9936], ["O", 0.7344, 0.0139, 0.7472], ["Zn", 0.5912, 0.2084, 0.7286], ["Zn", 0.2932, 0.8842, 0.3835], ["N", 0.519, 0.5091, 0.6362], ["O", 0.0079, 0.3558, 0.5626], ["O", 0.6561, 0.7817, 0.8346], ["Mg", 0.5233, 0.6343, 0.9972], ["Mg", 0.3632, 0.3851, 0.3988], ["Mg", 0.8657, 0.0137, 0.6419], ["Zn", 0.6851, 0.4648, 0.6422]]}, "run_times": ["r²SCAN and HSE06 on the channel's crystal in our DFT code (4 atoms): 11 s on 16 vCPUs (Intel Xeon).", "melt, quench and vibrations of the glass with PET-MAD, 6 runs (137 atoms): 4,826 to 5,172 s each on 4 vCPUs (AMD EPYC).", "r²SCAN relaxation of the glass in our DFT code, 6 runs (137 atoms): 241 to 617 s each on 16 vCPUs (AMD EPYC, Intel Xeon).", "levels of the glass in our DFT code, once with HSE06 and twice with dielectric-dependent PBE0, 6 runs (137 atoms): 644 to 984 s each on 16 vCPUs (Intel Xeon).", "melt and quench of the insulator on the channel with PET-MAD, 10 runs (323 atoms): 1,481 to 2,427 s each on 16 vCPUs (AMD EPYC).", "r²SCAN relaxation of the stack in our DFT code, 10 runs (413 atoms): 422 to 1,363 s each on 16 vCPUs (Intel Xeon)."]}